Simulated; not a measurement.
{"formula": "Ba5Sm8Mn4O21", "space_group": "I4/m", "property": "magnetic ordering temperature, exchange couplings and magnons", "method": {"name": "r²SCAN+U (U = 1.7 eV on Mn) fit to collinear orders' energies, with a classical Monte Carlo", "program": "Our DFT code and UppASD 6.0.2", "known_error": "On oxides and fluorides with a U it was mostly too low, and came within a quarter of the measured ordering temperature for 7 of 9 in our first test but only 1 of 11 in a second, where it gave 0.1 to 2 times the measured one, and it was far too high for a ferromagnetic iodide."}, "notes": ["These values belong to the calculated collinear order, which may well not be the real one, and another order would have others.", "The couplings are from the energies of collinear orders, with the relaxed crystal held. 19 runs were made, in cells of up to 76 atoms. The k-meshes have 8 to 24 points.", "The model leaves out anisotropy, which can hold a collinear order against a small gain.", "The Curie–Weiss temperature is much rougher than an ordering temperature, and can have the wrong sign where couplings compete.", "A coupling's neighbours are the number of such pairs that an atom of its first site has, on average.", "With the same couplings, quantum spins S would have mean-field and Curie–Weiss temperatures (S + 1)/S times as large as these classical ones.", "With a U the couplings and magnons may still be too strong. Classical spins order too low, which can hide that in the temperature.", "The remaining notes are on the crystal's structure and ground state.", "Sm is calculated as trivalent, with its 4f electrons held in the core, so their moment and levels are left out. Its PAW file is pslibrary's, regenerated with an added f projector that was set by agreement with VASP.", "Sm's empty 4f level may really lie below the conduction band, and narrow the gap.", "In our tests on oxides of divalent Mn or Ni, the gap in r²SCAN with a U was mostly too narrow, by up to 1.8 eV.", "r²SCAN+U can choose the wrong magnetic order, or give one to a crystal that really has none."], "caution": "Some of these results are doubtful; see the notes after them.", "structure": {"cell": {"a": 14.111, "c": 5.843}, "sites": [["Ba", "2a", 0, 0, 0], ["Ba", "8h", 0.1371, 0.4676, 0], ["Sm", "8h", 0.1687, 0.7529, 0], ["Sm", "8h", 0.3569, 0.5886, 0], ["Mn", "8h", 0.0402, 0.2514, 0], ["O", "2b", 0, 0, 0.5], ["O", "8h", 0.0341, 0.6245, 0], ["O", "16i", 0.047, 0.8213, 0.2487], ["O", "16i", 0.1477, 0.2594, 0.247]], "relaxed_in": "r²SCAN+U (U = 1.7 eV on Mn)", "starting_structure": "a measured one from the Crystallography Open Database"}, "values": {"neel_temperature_without_4f_moments_K": null, "mean_field_temperature_without_4f_moments_K": null, "curie_weiss_temperature_without_4f_moments_K": -20, "model_keeps_the_order": false, "magnon_bandwidth_meV": null, "mean_spins_with_what_they_induce_μB": {"Mn": 5.0}, "chief_couplings": [{"pair": "Mn–Mn", "distance_Å": 5.08, "neighbours": 2, "spins": "opposed", "J_meV": -1.42}, {"pair": "Mn–Mn", "distance_Å": 5.81, "neighbours": 4, "spins": "half opposed", "J_meV": -0.21}, {"pair": "Mn–Mn", "distance_Å": 5.84, "neighbours": 2, "spins": "opposed", "J_meV": -0.19}, {"pair": "Mn–Mn", "distance_Å": 6.6, "neighbours": 2, "spins": "half opposed", "J_meV": -0.34}, {"pair": "Mn–Mn", "distance_Å": 7.11, "neighbours": 1, "spins": "half opposed", "J_meV": -0.15}, {"pair": "Mn–Mn", "distance_Å": 7.19, "neighbours": 1, "spins": "parallel", "J_meV": -0.29}, {"pair": "Mn–Mn", "distance_Å": 7.74, "neighbours": 4, "spins": "parallel", "J_meV": 0.04}, {"pair": "Mn–Mn", "distance_Å": 8.7, "neighbours": 2, "spins": "half opposed", "J_meV": -0.02}, {"pair": "Mn–Mn", "distance_Å": 9.26, "neighbours": 2, "spins": "opposed", "J_meV": -0.02}]}, "ground_state": {"method": "r²SCAN+U", "program": "our DFT code", "energy_above_hull_meV_per_atom": 0, "magnetic_order_without_4f_moments": "antiferromagnetic"}, "notes_on_the_results": {"notes": ["They are fitted to E = −Σ J e·e over pairs of unit vectors, so a positive J favours parallel spins. There are 10 couplings, out to 9.3 Å, which take in those of longer bonds. Of the couplings, 1 is too small to tell from none, and taken as none. The fit misses the energies by 0.01 meV per spin, where those energies span 4.1 meV per spin. The 4f spins of Sm are left out, since those electrons are held in the core. So these results are for the other spins alone. In the real crystal the 4f spins couple to those, which can change the order, its temperature and its magnons, most where the other spins' own couplings are weak.", "All of one atom's couplings add up to: Mn +3.14 meV. In such a sum each counts as positive where it favours this order. In the model, parallel spins lie 4.1 meV per spin above this order, with the structure held.", "Cooled in UppASD, the model ends in a spiral or canted state, 0.08 meV per spin below this order. That gain is 4.6% of the cooled state's energy. In that state the Mn–Mn pairs at 5.81 Å that are opposed in this order have a mean cosine of 0.00, and the Mn–Mn pairs at 5.81 Å that are parallel in this order have a mean cosine of 0.00.", "In a classical Monte Carlo (UppASD) the cooled state orders at 4.7 K, against 13 K in mean field. Since that state isn't the collinear order that was calculated, neither of its temperatures is given as a value."]}, "run_times": {"this_property": ["Our DFT code, r²SCAN+U single point, 19 runs (spin-polarised): from 17 s (38 atoms, 24 k-points) to 82 s (76 atoms, 12 k-points) on 16 vCPUs (AMD EPYC), summing to 14 min.", "UppASD, classical Heisenberg Monte Carlo temperature scan with the model's ground state (8 spins and 80 couplings per cell, supercells of some thousands of spins): 34 s on 16 vCPUs (AMD EPYC).", "Together these used 3.8 vCPU-hours."]}}